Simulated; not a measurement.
{"formula": "HfV2H4", "space_group": "I4_1/a", "property": "orbital make-up of the electronic states", "method": {"name": "r²SCAN, with Löwdin's projections of the states", "program": "our DFT code", "known_error": "In our tests on 61 crystals, our DFT code and VASP agreed within 0.05 eV on a centre and 1 point on a share nine times in ten, but another choice of orbitals often changes a share by 10 to 60% of itself, and typically moves a centre by 0.1 eV, or by 0.3 for an early metal's d and 0.7 for a metal's p."}, "notes": ["Our DFT code projects the states on free atoms' orbitals, made orthogonal by Löwdin's method, and our own script averages over energy, so counts and shares are approximate.", "A shell's centre is the mean energy of the middle 80% of its filled states, over all its element's atoms, and its marks are the means around their 10% and 90% points. Its count includes its share of the bonds, so a formally empty shell has one too.", "Energies are from the Fermi level, and states are counted down to −12 eV, or −17 for Hf 5d and V 3d. A shell may have gaps between its marks, so its centre is a mean and needn't be a level. Weight in a distant band can pull a mark far out, and the centre too.", "Densities of states are of both spins, and are converged to about 5%, except beside narrow peaks and in dips. Those at the Fermi level are averaged over about 0.1 eV, so beside a steep edge they take in its tail.", "The rest of the states lies in shells that aren't named, such as most elements' outer s, or in no orbital, as between the atoms. Most metals' empty p shells aren't projected on, so their neighbours' counts and shares take in part of that weight.", "These states are calculated without spin–orbit coupling, which would split Hf 5d."], "values": {"filled_shells": {"Hf 5d": {"electrons_per_atom": 3.3, "centre_eV": -3.93, "lower_mark_eV": -7.9, "upper_mark_eV": -0.9}, "V 3d": {"electrons_per_atom": 4.0, "centre_eV": -2.0, "lower_mark_eV": -5.6, "upper_mark_eV": -0.5}, "H 1s": {"electrons_per_atom": 1.1, "centre_eV": -7.11, "lower_mark_eV": -9.4, "upper_mark_eV": -5.3}}, "states_at_the_fermi_level_per_eV_per_atom": 0.44, "mean_states_per_eV_per_atom_in_ranges_from_the_fermi_level": {"−1.5 to 0 eV": 0.36, "−0.3 to 0 eV": 0.34, "0 to 0.3 eV": 0.57, "0 to 1.5 eV": 0.62}, "shares_at_the_fermi_level_percent": {"V 3d": 74, "Hf 5d": 18, "H 1s": 1, "the rest": 7}, "states_at_the_fermi_level_per_eV_per_atom_of_its_element": {"Hf 5d": 0.57, "V 3d": 1.13, "H 1s": 0.01}}, "structure": {"origin_choice": 2, "cell": {"a": 5.392, "c": 7.796}, "sites": [["Hf", "4a", 0, 0.25, 0.125], ["V", "8d", 0, 0, 0.5], ["H", "16f", 0.1812, 0.067, 0.3136]], "relaxed_in": "r²SCAN", "starting_structure": "a calculated one from the Materials Project"}, "ground_state": {"method": "r²SCAN", "program": "our DFT code", "energy_above_hull_meV_per_atom": 38, "magnetic_order": "none"}, "notes_on_the_results": {"notes": ["Within 1.5 eV of the Fermi level the density of states, per eV and atom and averaged over about 0.1 eV, is highest (0.82) at +1.45 eV. Within 1.5 eV of the Fermi level it is lowest (0.29) at −0.95 eV."]}, "run_times": {"this_property": ["Our DFT code, r²SCAN single point with density of states (14 atoms, 9×9×9 k-mesh, 17×17×17 k-mesh for the density of states): 30 s on 16 vCPUs (AMD EPYC)."]}}